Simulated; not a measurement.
{"film": "Ir", "face": "Ir(111)", "precursor": "Ir(acac)(CO)2", "co_reactants": ["(CH3)3CNH2"], "abbreviations": {"Hacac": "acetylacetone (enol), C5H8O2", "acac": "acetylacetonate, C5H7O2"}, "about": "A calculated cycle of thermal atomic layer deposition (ALD), in growth on one face of the film itself, so it says nothing of nucleation on another material. Its values are calculated, and use a measurement only where they say so. The precursor and the process may never have been tried, and volatility wasn't calculated. * marks an adsorbed species, (g) a gas and (s) a solid. Formulas show which atoms are joined, and no multiple bonds.", "caveat": "In rev-vdW-DF2's tests of this slab with Cl, CO and an adatom, a finer k-mesh than the energies' moved an energy of adsorption by up to 0.02 eV (1.0%), a wider cell (where the site was the same) by 0.05 eV (2.3%), and more held layers by 0.06 eV (2.9%), where the percentages are of those energies' mean size.", "series": ["Thermal ALD on Ir(111) with (CH3)3CNH2, in which the metal's precursor changes", "Thermal ALD on Ir(111) from Ir(acac)(CO)2, in which the co-reactant changes", "Thermal ALD from Ir(acac)(CO)2 and (CH3)3CNH2, in which the film or its face changes"], "conditions": "Ir(acac)(CO)2 at 10 Pa for 2 s, then (CH3)3CNH2 at 100 Pa for 10 s, each followed by 5 s in vacuum.", "method": {"slab": "The slab was cut from the crystal at rev-vdW-DF2's lattice (a = 3.859 Å), and is 11.1 Å thick, with its lowest 67% of atoms held.", "dft": "Plane-wave PAW DFT in our DFT code. Each adsorbed fragment and each step was calculated alone on a slab about 11 to 14 Å wide. Learned potentials proposed poses and paths, and rev-vdW-DF2 gave the structures and the adsorbates' harmonic vibrations. r²SCAN+rVV10, optB88-vdW and RPBE are single points on those. optB88-vdW is close kin to rev-vdW-DF2, so their agreement shows little. RPBE has no dispersion, and can leave a molecule unbound on those structures, which acts as a false barrier to its landing, so its kinetics means little for bulky precursors.", "network": "The steps were listed by rule: the loss of each ligand, the scissions of small fragments, chosen transfers of H and of ligands, and the ways to volatile products. A step outside that list may be faster. A metal complex or silane that any of our cycles doses is taken only in the pose in which it lands, even where a step makes it on the face. Some have a form that is lower by 0.2 to about 2 eV, so such a step can be far too slow. A larger ligand breaks down only by the one or two routes that a rough search with the learned potential PET-MAD found easiest, and takes H in one order. That choice matters: for one Ru precursor, adding other cycles' carbon fragments cut the growth 7 to 600 times, and the precursor's own deposition thousands of times.", "rates": "Harmonic transition-state theory, on the adsorbates' own modes less a saddle's lowest, with those under 50 cm⁻¹ raised to that, and ideal gases with their full entropy. There's no tunnelling, and equivalent paths count once. Diffusion and a molecule's landing in its adsorbed state are assumed to have no barrier. An atom joins or leaves a solid, with no barrier, as a bare adatom. On a flat face a lone one usually lies well above the solid, so the last ligand may leave more easily at a real step or island. A metal atom can also do so with one of the face's O, as at a kink, and in a further run with one halogen. Either can give etching, which may or may not be real. Where DFT's layers of a compound film's own elements, or of Al or Zn, gather into islands, atoms also pass straight between those and the solids, which can speed etching as well as growth, though a step's values are a lone adatom's. Other atoms first have to leave theirs.", "simulation": "Our own mean-field rate equations, with 15 sites a nm² and nothing fitted to measurements, ran from the clean face for up to 100 cycles. Residues can go on building up for thousands, so even a growth that isn't marked as still changing may later fall, or stop. By-products never return, one with a metal, Si or B but no C or H leaves no faster than its vapour pressure in that functional allows (where it isn't also a reactant, and the calculated solids and 100 Pa of O2 can make it up; RPBE's is often many powers of ten above the others', and can give false etching), and the face keeps its structure. In a cycle, residues stay on top and block the face, and a solid that their chemical potentials favour is only noted. The precursor was also run by itself, on the steps that all its cycles on this face share, and once more with its metal's carbides, nitrides, oxides and phosphides free to grow and one atomic layer of the film within reach. Any carbon of its own can also become graphite, with no barrier, in a third such run, and in no other. In those three its own O, and its N except on a nitride, are crowded as its other fragments are. No other solid has a surface of its own, so the model can miss the growth of an oxide that ends a real window. The cycles ended sooner only where they repeated exactly, or were very slow to integrate. Any others are marked as still changing if their deposit varied by over 5% plus 0.005 atoms a nm² in the last 30, unless they swing. A swing's mean can depend on the time steps. Bare foreign adatoms that are under 1e-20 a site name no solid, unless the face also holds islands of them, or bare carbon chains.", "crowding": "A fragment's binding weakens as in DFT's layers of it, or of one with the same two or more atoms other than H, and steeply beyond the densest, which a small cell can make too sharp for a large ligand. Any other, and NH3, is raised by the layer's spreading pressure times its van der Waals footprint, and if it's volatile by at most its binding. Any attraction in DFT's layers is left out, unless single atoms gather into islands. A gas with a calculated vapour pressure counts as volatile above 1e-4 Pa, a sharp switch that can itself start or stop the growth. Only this cycle's own layers lend their curves, so another cycle on this face may crowd the same fragment differently. A molecule that may lie on top of the layer takes almost no room, so one that evaporates slowly can pile up past a layer. A metal complex's saddle is raised as its reactants are, and any other by the mean of its two sides. There are no hydrogen bonds between unlike species, so NH3 and H2O are hindered too much. In 5678 of our rev-vdW-DF2 calculations of a fragment or a saddle in a layer of another, made after this rule was chosen, the mean rise was 0.52 eV, and 0.80 eV by this rule, whose mean error was 0.50 eV (77% of the rises' mean size). 40% of those layers were of O, CO, Cl or F, and 75% on pure metals. A full layer can jam, since a step's products need their whole size in it, which can give a false lack of growth. Growth can be very sensitive to those sizes: making one residue 7% smaller cut one cycle's a hundredfold, and giving fragments that differ only in H their own sizes, in place of one, moved some onsets by over 200 K, in several functionals alike. The model also assumes that H crowds only H, that bare metal atoms crowd only each other, that a co-reactant's own O, N, halogen, Si, B, Al or Zn species crowd only each other (but for O beside a halide or oxide precursor), and that all the rest crowd each other. In DFT's layers those groups do crowd each other. The assumption stands in for a real layer's defects and for reactions on top of it, so the groups' amounts can add up to more than a real face holds. One further run has a single group. Where a layer was calculated in two cells, and its lone fragment binds more strongly in the wider one than in the narrower, that gain is left out, as is any smaller repulsion."}, "checks_against_measurements": ["This model missed our pass mark against published processes (70% of each outcome right, and temperatures within 50 K, better than guessing their median and 75% in order). So did an earlier version, whose cases guided its changes. It ran at its own doses, on flat faces, and is fitted to no case, but wasn't built blind to any. Growth counted, self-limited or not, at any temperature that the paper tried, unless one foreign solid stayed favoured. The figures are rev-vdW-DF2's. Its new cases are too few for a pass. Of 6 processes that grew the metal, it grew it in 3, but all of those are just old cases with one more dose. In 6 that grew an oxide or a nitride, it grew no metal, but nothing else either. For 7 precursors, its temperatures of decomposition were a mean 219 K from the published ones (42% of the absolute temperature; +162 K with its sign), or 120 K (23%; +40 K) if their carbon can become graphite, against 85 K for guessing their median. Many of the published ones are only upper bounds, and one is disputed. On the old cases, which are no test of the changes, it grew the metal in 19 of the 24 that did (RPBE in 4, and rev-vdW-DF2 in 2 if every adsorbate crowds every other), and wrongly in 3 of the 11 that didn't. It was off by 78 K (16%; +58 K) in 18 lowest reported temperatures of growth, against 47 K for guessing, and by 267 K (50%; +255 K) in 8 of decomposition, or 126 K (24%; +37 K) with graphite, against 86 K. Temperatures outside 50 to 650 °C count as those ends, and without graphite 9 of the 15 precursors didn't decompose below 650 °C. Most of the processes that grew the metal burn the ligands of Ru, Rh or Ir, and none confirms the model's growth from a chloride, or of a silicide or an aluminide.", "Against the tabulated enthalpies of 26 whole reactions of 12 precursors (halides, carbonyls and RuO₄), for each molecule of precursor, the mean absolute error was 1.57 eV (47% of the mean size) in rev-vdW-DF2, 1.59 (47%) in r²SCAN+rVV10, 1.94 (57%) in optB88-vdW and 1.76 (52%) in RPBE. Every one was too far uphill in every method, so the methods' spread doesn't show this error. VASP repeated three of them in all but RPBE, and was a further 0.05 to 0.36 eV uphill (2% to 13% of the error). In rev-vdW-DF2, 93 differences between them of over 0.3 eV (5.1 on average) were 15% off, and 95% had the right sign. So rev-vdW-DF2 missed our pass mark (0.5 eV and 15%). For 3 that burn two precursors' ligands, the mean absolute error was 5.53 eV (8.9% of the mean size) in rev-vdW-DF2, 4.46 (7.1%) in r²SCAN+rVV10, 5.67 (9.1%) in optB88-vdW and 4.88 (7.8%) in RPBE. So rev-vdW-DF2 missed our pass mark (the same).", "Against 15 barriers of small molecules on Ru, Rh, Ir and NiAl, derived from measurements (three are those of functionals that match molecular beams, one of them RPBE), the mean absolute error was 0.41 eV (46% of the mean size) in rev-vdW-DF2, 0.50 (55%) in r²SCAN+rVV10, 0.35 (39%) in optB88-vdW and 0.16 (18%) in RPBE. On average rev-vdW-DF2 put the 7 from the gas 0.56 eV (77%) too low, the 5 splittings on the surface 0.29 eV (31%) too low and the 3 recombinations 0.28 eV (22%) too high. In rev-vdW-DF2, 29 differences between them of over 0.2 eV (0.87 on average) were 58% off, and 86% had the right sign. So rev-vdW-DF2 missed our pass mark (0.2 eV and 25%, with differences under 50% off and 85% right in sign). RPBE met it. Trends between faces are barely tested. No measured case had a halogen, a precursor or a large ligand, or was on Mo or a silicide.", "Against 9 binding energies of H, O and small molecules on Ru, Rh and Ir, derived from measurements, the mean absolute error was 0.33 eV (29% of the mean size) in rev-vdW-DF2, 0.49 (43%) in r²SCAN+rVV10, 0.33 (29%) in optB88-vdW and 0.29 (25%) in RPBE. In rev-vdW-DF2, all of them were too strong. RPBE's error is mostly that of NH₃ and two alkanes, which it binds too weakly or not at all. In rev-vdW-DF2, 7 differences between them of over 0.2 eV (0.61 on average) were 25% off, and 100% had the right sign. So rev-vdW-DF2 missed our pass mark (0.2 eV and 25%, with differences under 50% off and 85% right in sign). Trends between faces are barely tested. No measured case had a halogen, a precursor or a large ligand, or was on Mo or a compound."], "this_network": {"fragments": 90, "steps": {"with a saddle": 144, "with an estimated top": 2}, "layers": 17}, "how_steps_are_given": "Each functional's list is the reaction energy and the barrier (electronic, in eV), and log10 of the rate constant per second at 200, 300 and 400 °C. All are for the bare face, and count from reactants that lie apart, so crowding changes them. A rate is the constant times each reactant's coverage, and a landing's is for one site at its dose's pressure. The bonds and the prefactor are rev-vdW-DF2's, and the prefactor goes with the electronic barrier at 300 °C. The lists of fastest steps rank only scissions, chosen transfers and desorption, and not additions or most other reverse steps, which may be faster.", "cycle": {"simulation": "rev-vdW-DF2's at 375 °C", "outcome": "unlimited growth, with solid C favoured", "its last cycle's balance for each Ir atom, to two figures, without traces but with side reactions, which an endless supply of gas can make huge": "Ir(acac)(CO)2(g) + 2.2 (CH3)3CNH2(g) → Ir(s) + 0.22 CH2CO(g) + 4.7 C2H2(g) + 2.2 HCN(g) + 3.8 CO(g) + 9.7 H2(g)", "route": "One closed route along that cycle's net flows, for one unit of Ir. Others run beside it, so its net reaction needn't be the balance. On balance this route takes up no (CH3)3CNH2.", "net": {"reaction": "Ir(acac)(CO)2(g) → Ir(s) + 3/2 C2H2(g) + 4 CO(g) + 2 H2(g)", "electronic energy, and free energy at 200, 300 and 400 °C with each gas at 1 bar, in eV": {"rev-vdW-DF2": [8.03, 2.69, 1.74, 0.8], "r²SCAN+rVV10": [8.64, 3.3, 2.36, 1.42], "optB88-vdW": [7.86, 2.52, 1.58, 0.63], "RPBE": [7.3, 1.96, 1.02, 0.08]}, "agreement": "The functionals agree on the sign at 300 °C, where they differ by up to 1.34 eV, or 80% of its mean size.", "by_other_methods": {"about": "Enthalpy at 298 K, partly from measurement. The gases and the solid's free atoms are in each method, in Gaussians, with rev-vdW-DF2's vibrations. The atoms condense by their elements' measured enthalpies of sublimation (CRC Handbook, 2000), and a compound forms from its elements in rev-vdW-DF2. It has no spin–orbit coupling, whose lowering of a heavy atom would put deposition further downhill. No rate or simulation uses it. Against the tabulated enthalpies of 12 reductions of gaseous halides and oxides by H₂, the mean absolute error was 0.46 eV (20% of the mean size) in ωB97M-V, 0.55 (23%) in ωB97M(2) and 0.35 (15%) in CCSD(T). So ωB97M-V missed our pass mark (0.5 eV and 15%). On the 26 reactions by which the slabs' methods were checked, the mean absolute error was 0.72 eV (21% of the mean size) in ωB97M-V, 0.85 (25%) in ωB97M(2) and 0.32 (9.4%) in CCSD(T). On the 3 that burn ligands, the mean absolute error was 1.68 eV (2.7% of the mean size) in ωB97M-V, 1.68 (2.7%) in ωB97M(2) and 0.32 (2.1%) in CCSD(T) (on the 1 that gave a value). No scored case had Rh or Ir.", "enthalpy_at_25_°C_eV": {"CCSD(T)": 5.97, "ωB97M-V": 5.99, "ωB97M(2)": 6.64}}}, "doses": [{"dose": "Ir(acac)(CO)2", "sum": "Ir(acac)(CO)2(g) → Ir(s) + 3/2 C2H2(g) + 4 CO(g) + 2 H2(g)", "steps": [{"step": "Ir(acac)(CO)2(g) → Ir(acac)(CO)2*", "rev-vdW-DF2": [-2.99, 0.0, 3.6, 3.6, 3.6], "r²SCAN+rVV10": [-3.57, 0.0, 3.6, 3.6, 3.6], "optB88-vdW": [-3.0, 0.0, 3.6, 3.6, 3.6], "RPBE": [-0.96, 0.0, 3.6, 3.6, 3.6]}, {"step": "Ir(acac)(CO)2* → Ir(acac)(CO)* + CO*", "rev-vdW-DF2": [-0.07, 0.42, 7.6, 8.3, 8.8], "r²SCAN+rVV10": [-0.07, 0.35, 8.3, 8.9, 9.4], "optB88-vdW": [-0.08, 0.45, 7.3, 8.1, 8.6], "RPBE": [-0.33, 0.79, 3.7, 5.1, 6.1], "bonds_at_the_saddle": "Ir–C 2.91 Å", "log10_prefactor": 12.0}, {"step": "Ir(acac)(CO)* → Ir(acac)* + CO*", "rev-vdW-DF2": [-0.04, 0.33, 8.7, 9.2, 9.6], "r²SCAN+rVV10": [-0.18, 0.22, 9.8, 10.1, 10.4], "optB88-vdW": [0.06, 0.34, 8.5, 9.1, 9.5], "RPBE": [0.39, 0.83, 3.3, 4.8, 5.9], "bonds_at_the_saddle": "Ir–C 2.63 Å", "log10_prefactor": 12.1}, {"step": "Ir(acac)* → Ir(CH3C(O)CC(CH3)O)* + H*", "rev-vdW-DF2": [-0.18, 0.9, 5.1, 6.5, 7.6], "r²SCAN+rVV10": [-0.25, 0.91, 4.9, 6.4, 7.5], "optB88-vdW": [-0.1, 0.95, 4.4, 6.0, 7.2], "RPBE": [0.08, 1.09, 3.0, 4.9, 6.1], "bonds_at_the_saddle": "C–H 1.50 Å", "log10_prefactor": 14.4}, {"step": "Ir(CH3C(O)CC(CH3)O)* → Ir* + CH3C(O)CC(CH3)O*", "rev-vdW-DF2": [0.32, 0.93, 3.7, 5.5, 6.7], "r²SCAN+rVV10": [0.33, 0.97, 3.3, 5.1, 6.4], "optB88-vdW": [0.27, 0.83, 4.8, 6.3, 7.4], "RPBE": [0.18, 0.78, 5.3, 6.7, 7.8], "bonds_at_the_saddle": "Ir–O 2.68 Å", "log10_prefactor": 13.6}, {"step": "CH3C(O)CC(CH3)O* → CH3C(C)O* + CH3CO*", "rev-vdW-DF2": [-0.19, 0.73, 5.0, 6.3, 7.1], "r²SCAN+rVV10": [-0.17, 0.74, 4.9, 6.2, 7.1], "optB88-vdW": [-0.17, 0.83, 4.0, 5.4, 6.4], "RPBE": [-0.48, 0.88, 3.5, 5.0, 6.0], "bonds_at_the_saddle": "C–C 1.90 Å", "log10_prefactor": 12.7}, {"step": "CH3C(C)O* → CH3CO* + C*", "rev-vdW-DF2": [-0.16, 0.63, 5.1, 6.3, 7.0], "r²SCAN+rVV10": [-0.36, 0.52, 6.3, 7.2, 7.8], "optB88-vdW": [-0.11, 0.71, 4.3, 5.6, 6.5], "RPBE": [0.12, 0.95, 1.7, 3.4, 4.6], "bonds_at_the_saddle": "C–C 1.96 Å", "log10_prefactor": 11.8}, {"step": "CH3CO* → CH2CO* + H*", "times": "2", "rev-vdW-DF2": [0.23, 0.95, 3.2, 4.7, 5.8], "r²SCAN+rVV10": [0.11, 0.88, 3.9, 5.4, 6.4], "optB88-vdW": [0.33, 1.08, 1.8, 3.5, 4.8], "RPBE": [0.49, 1.19, 0.6, 2.6, 4.0], "bonds_at_the_saddle": "C–H 1.48 Å", "log10_prefactor": 13.1}, {"step": "CH2CO* → CHCO* + H*", "times": "2", "rev-vdW-DF2": [-0.23, 0.38, 10.8, 11.3, 11.7], "r²SCAN+rVV10": [-0.17, 0.45, 10.1, 10.7, 11.2], "optB88-vdW": [-0.22, 0.42, 10.3, 10.9, 11.4], "RPBE": [-0.35, 0.26, 12.1, 12.4, 12.6], "bonds_at_the_saddle": "C–H 1.43 Å", "log10_prefactor": 14.7}, {"step": "CHCO* → CO* + CH*", "times": "2", "rev-vdW-DF2": [-1.31, 0.41, 9.4, 10.1, 10.6], "r²SCAN+rVV10": [-1.49, 0.37, 9.9, 10.5, 10.9], "optB88-vdW": [-1.3, 0.44, 9.2, 9.9, 10.4], "RPBE": [-1.37, 0.39, 9.6, 10.3, 10.8], "bonds_at_the_saddle": "C–C 1.66 Å", "log10_prefactor": 13.7}, {"step": "CO* → CO(g)", "times": "4", "rev-vdW-DF2": [2.18, 2.18, -6.5, -2.7, 0.0], "r²SCAN+rVV10": [2.43, 2.43, -9.2, -4.8, -1.8], "optB88-vdW": [2.13, 2.13, -6.0, -2.3, 0.4], "RPBE": [1.8, 1.8, -2.5, 0.7, 2.9], "log10_prefactor": 16.5}, {"step": "C* + H* → CH*", "rev-vdW-DF2": [-0.47, 0.63, 6.5, 7.6, 8.4], "r²SCAN+rVV10": [-0.37, 0.68, 6.0, 7.2, 8.1], "optB88-vdW": [-0.5, 0.66, 6.2, 7.3, 8.2], "RPBE": [-0.54, 0.62, 6.6, 7.7, 8.5], "bonds_at_the_saddle": "C–H 1.53 Å", "log10_prefactor": 13.2}, {"step": "2 CH* → C2H2*", "times": "3/2", "rev-vdW-DF2": [0.63, 1.26, -0.6, 1.8, 3.5], "r²SCAN+rVV10": [0.71, 1.31, -1.2, 1.3, 3.0], "optB88-vdW": [0.56, 1.23, -0.3, 2.0, 3.6], "RPBE": [0.58, 1.23, -0.3, 2.0, 3.6], "bonds_at_the_saddle": "C–C 2.33 Å", "log10_prefactor": 12.9}, {"step": "C2H2* → C2H2(g)", "times": "3/2", "rev-vdW-DF2": [3.06, 3.06, -14.7, -9.2, -5.3], "r²SCAN+rVV10": [3.38, 3.38, -18.1, -12.0, -7.7], "optB88-vdW": [2.89, 2.89, -13.0, -7.7, -4.0], "RPBE": [2.31, 2.31, -6.8, -2.6, 0.3], "log10_prefactor": 17.7}, {"step": "2 H* → H2*", "times": "2", "rev-vdW-DF2": [0.96, 1.01, 4.0, 6.0, 7.3], "r²SCAN+rVV10": [1.18, 1.19, 2.2, 4.4, 6.0], "optB88-vdW": [0.88, 0.95, 4.7, 6.5, 7.8], "RPBE": [0.77, 0.93, 4.9, 6.7, 7.9], "bonds_at_the_saddle": "H–H 0.76 Å", "log10_prefactor": 14.9}, {"step": "H2* → H2(g)", "times": "2", "rev-vdW-DF2": [0.05, 0.05, 11.1, 11.0, 11.0], "r²SCAN+rVV10": [0.06, 0.06, 11.0, 10.9, 10.9], "optB88-vdW": [0.06, 0.06, 11.0, 10.9, 10.9], "RPBE": [-0.02, 0.0, 11.8, 11.6, 11.5], "log10_prefactor": 11.4}, {"step": "Ir* → Ir(s)", "reaction_energy_eV": {"rev-vdW-DF2": -1.83, "r²SCAN+rVV10": -1.93, "optB88-vdW": -1.73, "RPBE": -1.72}}]}]}, "competing_reactions": {"fastest_steps_of_each_reactant_and_ligand": {"Ir(acac)(CO)2*": [{"step": "Ir(acac)(CO)2* → Ir(acac)(CO)* + CO*", "values": "as above"}, {"step": "Ir(acac)(CO)2* → Ir(CH3C(O)CC(CH3)O)(CO)2* + H*", "rev-vdW-DF2": [-0.22, 1.02, 3.0, 4.6, 5.7], "r²SCAN+rVV10": [-0.32, 0.99, 3.4, 4.9, 6.0], "optB88-vdW": [-0.03, 1.22, 0.9, 2.8, 4.2], "RPBE": [0.31, 1.53, -2.5, 0.1, 1.9], "bonds_at_the_saddle": "C–H 1.48 Å", "log10_prefactor": 13.6}, {"step": "Ir(acac)(CO)2* → Ir(CO)2* + acac*", "note": "Its top is the highest of several saddles.", "rev-vdW-DF2": [0.35, 1.16, 0.5, 2.6, 4.1], "r²SCAN+rVV10": [0.35, 1.17, 0.5, 2.6, 4.0], "optB88-vdW": [0.43, 1.21, 0.0, 2.2, 3.7], "RPBE": [0.48, 1.47, -2.7, -0.1, 1.8], "bonds_at_the_saddle": "Ir–O 2.51 Å", "log10_prefactor": 12.8}, {"step": "Ir(acac)(CO)2* → Ir(acac)(CO)2(g)", "rev-vdW-DF2": [2.99, 2.99, -12.9, -7.4, -3.6], "r²SCAN+rVV10": [3.57, 3.57, -19.0, -12.5, -7.9], "optB88-vdW": [3.0, 3.0, -13.0, -7.5, -3.7], "RPBE": [0.96, 0.96, 8.7, 10.4, 11.5], "log10_prefactor": 18.9}], "(CH3)3CNH2*": [{"step": "(CH3)3CNH2* → CH3C(CH2)(CH3)NH2* + H*", "rev-vdW-DF2": [-0.23, 0.63, 7.0, 8.0, 8.7], "r²SCAN+rVV10": [-0.35, 0.56, 7.8, 8.6, 9.2], "optB88-vdW": [-0.16, 0.75, 5.7, 6.9, 7.8], "RPBE": [0.06, 0.9, 4.2, 5.7, 6.7], "bonds_at_the_saddle": "C–H 1.48 Å", "log10_prefactor": 13.5}, {"step": "(CH3)3CNH2* → (CH3)3CNH2(g)", "rev-vdW-DF2": [1.57, 1.57, 1.7, 4.4, 6.3], "r²SCAN+rVV10": [1.83, 1.83, -1.1, 2.1, 4.4], "optB88-vdW": [1.62, 1.62, 1.2, 4.0, 6.0], "RPBE": [0.43, 0.43, 13.0, 13.1, 13.1], "log10_prefactor": 18.2}], "acac*": [{"step": "acac* → CH3C(O)CC(CH3)O* + H*", "rev-vdW-DF2": [-0.39, 0.5, 9.4, 10.2, 10.7], "r²SCAN+rVV10": [-0.48, 0.52, 9.2, 10.0, 10.5], "optB88-vdW": [-0.36, 0.51, 9.2, 10.0, 10.6], "RPBE": [-0.46, 0.32, 11.2, 11.7, 12.0], "bonds_at_the_saddle": "C–H 1.48 Å", "log10_prefactor": 14.5}, {"step": "acac* → CH3C(CH)O* + CH3CO*", "rev-vdW-DF2": [-0.71, 0.39, 9.1, 9.8, 10.3], "r²SCAN+rVV10": [-0.8, 0.41, 9.0, 9.7, 10.2], "optB88-vdW": [-0.7, 0.37, 9.3, 10.0, 10.4], "RPBE": [-0.94, 0.36, 9.5, 10.1, 10.6], "bonds_at_the_saddle": "C–C 2.10 Å", "log10_prefactor": 13.2}], "CO*": [{"step": "CO* → CO(g)", "values": "as above"}, {"step": "CO* → C* + O*", "rev-vdW-DF2": [1.25, 3.12, -20.5, -14.8, -10.8], "r²SCAN+rVV10": [1.18, 3.24, -21.8, -15.9, -11.8], "optB88-vdW": [1.36, 3.23, -21.7, -15.8, -11.7], "RPBE": [1.66, 3.49, -24.5, -18.1, -13.6], "bonds_at_the_saddle": "C–O 1.82 Å", "log10_prefactor": 12.6}]}, "the_precursor_alone": {"about": "One dose and purge of the precursor on the clean face at 400 °C, in rev-vdW-DF2's simulation.", "gases_given_off_less_taken_up_per_nm2": {"CO(g)": 46, "H2(g)": 26, "C2H2(g)": 14, "Ir(acac)(CO)2(g)": -12, "CH2CO(g)": 0.66}, "left_on_each_nm2": {"C*": 3.1, "CH*": 1.4, "C2*": 0.85, "CHC*": 0.3}, "one_of_its_routes": "Ir(acac)(CO)2(g) → Ir(s) + 3/2 C2H2(g) + 4 CO(g) + 2 H2(g)", "steps": [{"step": "Ir(acac)(CO)2(g) → Ir(acac)(CO)2*", "values": "as above"}, {"step": "Ir(acac)(CO)2* → Ir(acac)(CO)* + CO*", "values": "as above"}, {"step": "Ir(acac)(CO)* → Ir(acac)* + CO*", "values": "as above"}, {"step": "Ir(acac)* → Ir(CH3C(O)CC(CH3)O)* + H*", "values": "as above"}, {"step": "Ir(CH3C(O)CC(CH3)O)* → Ir* + CH3C(O)CC(CH3)O*", "values": "as above"}, {"step": "CH3C(O)CC(CH3)O* → CH3C(C)O* + CH3CO*", "values": "as above"}, {"step": "CH3C(C)O* → CH3CO* + C*", "values": "as above"}, {"step": "CH3CO* → CH2CO* + H*", "times": "2", "values": "as above"}, {"step": "CH2CO* → CHCO* + H*", "times": "2", "values": "as above"}, {"step": "CHCO* → CO* + CH*", "times": "2", "values": "as above"}, {"step": "CO* → CO(g)", "times": "4", "values": "as above"}, {"step": "C* + H* → CH*", "values": "as above"}, {"step": "2 CH* → C2H2*", "times": "3/2", "values": "as above"}, {"step": "C2H2* → C2H2(g)", "times": "3/2", "values": "as above"}, {"step": "2 H* → H2*", "times": "2", "values": "as above"}, {"step": "H2* → H2(g)", "times": "2", "values": "as above"}, {"step": "Ir* → Ir(s)", "values": "as above"}]}, "by_thermodynamics": {"about": "Each reactant's most favourable overall reaction by itself or with the film, whatever its rate, among the calculated solids and this network's gases, by rev-vdW-DF2's free energy at 300 °C.", "Ir(acac)(CO)2": {"reaction": "Ir(acac)(CO)2(g) → Ir(s) + 13/4 C(s) + 2 CO2(g) + 7/4 CH4(g)", "electronic energy, and free energy at 200, 300 and 400 °C with each gas at 1 bar, in eV": {"rev-vdW-DF2": [-2.57, -4.21, -4.52, -4.82], "r²SCAN+rVV10": [-2.59, -4.23, -4.54, -4.84], "optB88-vdW": [-2.44, -4.08, -4.39, -4.69], "RPBE": [-2.17, -3.81, -4.12, -4.43]}, "agreement": "The functionals agree on the sign at 300 °C, where they differ by up to 0.42 eV, or 10% of its mean size."}, "(CH3)3CNH2": {"reaction": "(CH3)3CNH2(g) → 5/4 C(s) + 1/2 N2(g) + 11/4 CH4(g)", "electronic energy, and free energy at 200, 300 and 400 °C with each gas at 1 bar, in eV": {"rev-vdW-DF2": [-0.53, -2.19, -2.48, -2.77], "r²SCAN+rVV10": [-0.49, -2.15, -2.44, -2.73], "optB88-vdW": [-0.62, -2.29, -2.58, -2.87], "RPBE": [-0.92, -2.58, -2.88, -3.17]}, "agreement": "The functionals agree on the sign at 300 °C, where they differ by up to 0.44 eV, or 17% of its mean size."}}, "decomposition_in_the_gas": {"method": "Single points in Gaussian bases in our DFT code, on PBE0-D3(BJ) structures, for the single steps that a search with the learned potential OrbMol-v2 found likeliest. Saddles have transition-state theory's rates, and bonds that break without one a ceiling, from rejoining at every collision. The rates are for 10 Pa of the vapour in 100 Pa of N2, and are forward ones alone, so less is lost where the products rejoin. Surfaces, chains and routes of several steps aren't counted, and can be far faster. Against 5 measured rates of silanes' and aluminium alkyls' eliminations at high pressure, the rates were off by a mean factor of 18.1 in ωB97M-V, 19.8 in PBE0-D3(BJ) and 86.0 in r²SCAN-D4. As free-energy barriers, in ωB97M-V, 8 differences between them of over 0.2 eV (0.68 on average) were 29% off, and 100% had the right sign. So ωB97M-V missed our pass mark (tenfold, with differences under 50% off and 85% right in sign). No transition metal's rate was checked, nor the slowing at low pressure. These rates aren't in the simulation.", "Ir(acac)(CO)2": {"fastest_at_400_°C": "Ir(acac)(CO)2 → Ir(acac)(CO) + CO", "log10 of a ceiling on the calculated channels' forward rate per second at 200, 300 and 400 °C": {"ωB97M-V": [-11.7, -6.4, -2.7], "PBE0-D3(BJ)": [-14.8, -9.0, -5.0], "r²SCAN-D4": [-15.8, -9.8, -5.7], "ωB97M(2)": [-13.8, -8.1, -4.2], "CCSD(T)": [-12.9, -7.4, -3.6]}}, "(CH3)3CNH2": {"fastest_at_400_°C": "(CH3)3CNH2 → CH3C(CH3)NH2 + CH3", "log10 of a ceiling on the calculated channels' forward rate per second at 200, 300 and 400 °C": {"ωB97M-V": [-17.9, -11.6, -7.0], "PBE0-D3(BJ)": [-16.1, -9.9, -5.6], "r²SCAN-D4": [-13.8, -7.9, -3.9], "ωB97M(2)": [-18.6, -12.3, -7.6], "CCSD(T)": [-18.3, -11.8, -7.1]}}}}, "simulated_growth": {"about": "Simulated every 25 °C. Growth is the metal's atoms a nm² in the last cycle, and counts from 0.15. It's unlimited, as in chemical vapour deposition, if it's over 30 or if a dose of the precursor by itself still deposits over a quarter as much after 200 to 1,900 s of it, on the shared steps, which lack any traps or routes that this cycle's add. That deposit may then still be changing, by tenfold or more. What one reactant deposits otherwise is named at about that share, and etching is a net loss of the metal. Such rates assume an endless supply of gas. Self-limited growth needn't be saturated, since the cycle may clear the residues that stop a reactant by itself. A window is where growth is self-limited, the metal's share of the deposit is within 9 at.% of the film's, the precursor doesn't go on depositing with its residues, and no foreign solid is named. One is named only if it's favoured at the end of every dose (in unlimited growth, of the precursor's), among the elements and the incomplete set of compounds, nearly all binary, that were calculated. The face also has to hold over one atom a nm² of each of its foreign elements, even if only in whole ligands, so a solid may be favoured within a window too. Of several, the one that gains most for each of its atoms is named, though another may be more stable. All four functionals put every checked deposition from a halide, a carbonyl or RuO4 too far uphill, by about half of its enthalpy's mean size, so a lack of growth, or etching, may be false even where they agree.", "doubt": "The precursor's carbon has no sink in the model's main runs, so any that stays shuts the face, and limits the growth by assumption. A lack of deposition by the precursor alone, or a window's upper end, is therefore no sign that it's stable. In the other limit, if its carbon can also become graphite with no barrier, which may be too easy, the precursor alone first goes on depositing at 175 °C in rev-vdW-DF2. Only bare C atoms and chains become graphite, so any other fragments can jam the face, and delay that by over 100 K.", "rev-vdW-DF2": {"outcomes": {"50 to 350 °C": "no growth of Ir, with solid C favoured", "375 to 650 °C": "unlimited growth, with solid C favoured"}, "°C": [100, 150, 200, 250, 300, 350, 400], "Ir in a cycle": [0, 0, 0, 0, 0, 0.07, 1.1], "Ir from the precursor alone, with no sink for its carbon": [0, 0.015, 0, 0.018, 0.36, 2.4, 8.9], "Ir from the precursor alone, if its residues can form solids, and its carbon graphite, with no barrier": [0, 0.11, 1.5, 22, 220, 1600, 8200], "C left in broken ligands by its first dose": [6.7, 5.9, 7.4, 13, 13, 8.8, 6.8], "at_350_°C_where_the_cycles_give_no_growth": {"left_on_each_nm2": {"CH3C(C)C*": 4.0, "N*": 1.3, "CH*": 0.23, "C*": 0.092}, "most_limiting_step": "C2H2* → C2H2(g), in the dose and purge of (CH3)3CNH2. Its barrier on the bare face is 3.06 eV. Made ten times faster both ways, it raises the growth a few cycles later from 0.07 to 0.6, the most of 24 tried that pile up no residue. Over the last 20 of 200 more cycles the mean growth is 0.6 with that haste, and 0.07 without."}}, "r²SCAN+rVV10": {"outcomes": {"50 to 375 °C": "no growth of Ir, with solid C favoured", "400 to 650 °C": "unlimited growth, with solid C favoured"}, "°C": [100, 150, 200, 250, 300, 350, 400], "Ir in a cycle": [0, 0, 0, 0, 0, 0, 0.19], "Ir from the precursor alone, with no sink for its carbon": [0, 0.0058, 0, 0, 0.11, 0.95, 7.5], "Ir from the precursor alone, if its residues can form solids, and its carbon graphite, with no barrier": [0, 0.021, 0.37, 4.4, 47, 370, 2200], "C left in broken ligands by its first dose": [7.5, 6.3, 5.0, 8.2, 10, 9.7, 8.7], "at_375_°C_where_the_cycles_give_no_growth": {"left_on_each_nm2": {"CH3C(C)C*": 4.1, "N*": 1.9, "CH*": 0.22}, "most_limiting_step": "C2H2* → C2H2(g), in the dose and purge of (CH3)3CNH2. Its barrier on the bare face is 3.38 eV. Made ten times faster both ways, it raises the growth a few cycles later from 0.04 to 0.4, the most of 22 tried that pile up no residue. Over the last 20 of 200 more cycles the mean growth is 0.4 with that haste, and 0.04 without."}}, "optB88-vdW": {"outcomes": {"50 to 300 °C": "no growth of Ir, with solid C favoured", "325 to 650 °C": "unlimited growth, with solid C favoured"}, "°C": [100, 150, 200, 250, 300, 350, 400], "Ir in a cycle": [0, 0, 0, 0.0067, 0.071, 0.42, 4.2], "Ir from the precursor alone, with no sink for its carbon": [0, 0.008, 0, 0.0073, 0.21, 1.9, 8.3], "Ir from the precursor alone, if its residues can form solids, and its carbon graphite, with no barrier": [0, 0.12, 2.1, 33, 340, 2400, 12000], "C left in broken ligands by its first dose": [7.3, 6.3, 11, 16, 16, 12, 5.7], "at_300_°C_where_the_cycles_give_no_growth": {"left_on_each_nm2": {"CH3C(C)C*": 3.7, "N*": 3.2, "CH3C(C)O*": 0.57, "CH*": 0.2}, "most_limiting_step": "C2H2* → C2H2(g), in the dose and purge of (CH3)3CNH2. Its barrier on the bare face is 2.89 eV. Made ten times faster both ways, it raises the growth a few cycles later from 0.071 to 0.19, the most of 21 tried that pile up no residue. Over the last 20 of 200 more cycles the mean growth is 0.2 with that haste, and 0.071 without."}}, "RPBE": {"outcomes": {"50 to 650 °C": "no growth of Ir, with solid C favoured"}, "°C": [100, 150, 200, 250, 300, 350, 400], "Ir in a cycle": [0, 0, 0, 0, 0, 0, 0], "Ir from the precursor alone, with no sink for its carbon": [0, 0, 0, 0, 0, 0, 0], "Ir from the precursor alone, if its residues can form solids, and its carbon graphite, with no barrier": [0, 0.0072, 0.036, 0.32, 0.53, 0.47, 0.38], "C left in broken ligands by its first dose": [0, 0.23, 0.91, 0.76, 0.98, 0.93, 0.73], "at_400_°C_where_the_cycles_give_no_growth": {"left_on_each_nm2": {"C*": 2.6}, "most_limiting_step": "The face is still slowly filling with C, of which the doses remove less than they bring."}}, "rev-vdW-DF2, if every adsorbate crowds every other": {"50 to 325 °C": "no growth of Ir, with solid C favoured", "350 to 650 °C": "unlimited growth, with solid C favoured"}}, "one_simulated_cycle": {"about": "Cycle 11 of rev-vdW-DF2's simulation at 375 °C, on each nm². Only the largest amounts are given.", "doses": [{"dose": "Ir(acac)(CO)2", "gases_given_off_less_taken_up": {"CO(g)": 1.2, "H2(g)": 0.6, "C2H2(g)": 0.41, "Ir(acac)(CO)2(g)": -0.33, "HCN(g)": 0.17, "CH2CO(g)": 0.072}, "left_after_its_purge": {"CH3C(C)C*": 3.8, "N*": 0.86, "CH*": 0.36, "C*": 0.27, "C2*": 0.12}}, {"dose": "(CH3)3CNH2", "gases_given_off_less_taken_up": {"H2(g)": 2.6, "C2H2(g)": 1.1, "(CH3)3CNH2(g)": -0.73, "HCN(g)": 0.56}, "left_after_its_purge": {"CH3C(C)C*": 3.8, "N*": 1.0, "CH*": 0.31, "C*": 0.25, "C2*": 0.13}}]}, "simulated_window_up_to_400_°C": {"rev-vdW-DF2": "none", "r²SCAN+rVV10": "none", "optB88-vdW": "none", "RPBE": "none", "agreement": "No functional has one.", "rev-vdW-DF2, if every adsorbate crowds every other": "none"}}